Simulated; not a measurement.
{"formula": "NaTaO3", "space_group": "Pnma", "property": "effective masses", "method": {"name": "r²SCAN without spin–orbit coupling or phonons, as the bare bands' conductivity masses, averaged over each edge's carriers at 300 K", "program": "The DFT code and BoltzTraP2 26.3.1", "known_error": "We have no test on bands as narrow as its holes', whose masses depend strongly on the functional, and whose real carriers often hop as small polarons, while in our tests the electrons' masses of 12 semiconductors were 8% off HSE06's."}, "notes": ["A carrier's mass is the harmonic mean over directions.", "The distance to the next band is the least at one k-point, among the states within 0.1 eV of the edge.", "Spin–orbit coupling on its heavy atoms can change the masses markedly.", "The remaining notes are on the crystal's structure and ground state.", "In a wide-gap oxide of Ti, V, Nb, Ta, Mo or W, the gap in r²SCAN is typically 0 to 15% below the measured edge of absorption, by our tests.", "With spin–orbit coupling a gap in r²SCAN is usually too narrow, so it needn't be nearer the real one than the gap without."], "structure": {"cell": {"a": 5.522, "b": 7.77, "c": 5.455}, "sites": [["Na", "4c", 0.0258, 0.25, 0.5047], ["Ta", "4a", 0, 0, 0], ["O", "4c", -0.0139, 0.25, 0.0693], ["O", "8d", 0.2129, 0.5355, 0.2881]], "relaxed_in": "r²SCAN", "starting_structure": "a measured one from the Crystallography Open Database"}, "values": {"electron_mass_mₑ": 0.55, "electron_masses_by_direction_mₑ": {"along b": 0.42, "along a": 0.65, "along c": 0.68}, "electron_density_of_states_mass_mₑ": 1.3, "effective_density_of_conduction_states_at_300_K_per_cm3": 3.6e+19, "conduction_bottom_at": "Γ", "distance_to_the_next_conduction_band_eV": 0.0, "hole_mass_mₑ": 4.6, "hole_masses_by_direction_mₑ": {"along b": 3.7, "along a": 5.1, "along c": 5.5}, "hole_density_of_states_mass_mₑ": 11, "effective_density_of_valence_states_at_300_K_per_cm3": 8.9e+20, "valence_top_at": "Γ", "distance_to_the_next_valence_band_eV": 0.0}, "ground_state": {"method": "r²SCAN", "program": "dft", "energy_above_hull_meV_per_atom": 0, "magnetic_order": "none"}, "run_times": {"this_property": ["r²SCAN single point with band energies, 6 runs (20 atoms, 36 k-points): from 9 s (bands at 50 k-points) to 21 s (bands at 320 k-points) on 16 vCPUs (AMD EPYC), summing to 97 s.", "r²SCAN single point with band energies (20 atoms, 36 k-points, bands at 1 k-point): 9 s on 4 vCPUs (AMD EPYC).", "BoltzTraP2, band interpolation and Boltzmann transport (20 atoms, 12 bands, 799 irreducible k-points): 21 s on 4 vCPUs (Intel Xeon).", "Together these used 28 vCPU-minutes."]}}